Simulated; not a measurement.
{"formula": "C12H18O2S", "space_group": "C2", "property": "relaxed structure and formation energy", "method": {"name": "r²SCAN+rVV10", "program": "dft", "known_error": "On molecular and organic crystals with hydrogen in our tests, none with a Hubbard U, it put 14 formation energies 0.1 eV per atom below their measured enthalpies, and made volumes 5% too small, on average. Its competing phases and elements may have used any of our builds. Put on one zero, their energies agreed within 0.13 meV per atom in nine of ten, but about one magnetic run in fifty ended in another state."}, "notes": ["The hull is built from a list of measured and predicted phases of these elements, in the same method. Most of those were relaxed by a learned potential and then loosely by DFT, which in a few left the potential's cell as it was.", "The formation energy leaves out zero-point energy, which matters with so much hydrogen.", "The cohesive energy is relative to free atoms, and not to free molecules.", "An organic compound can lie far above the hull and still keep, since its bonds change only over high barriers.", "The groups are judged by their atoms' distances, and leave out bonds to metals.", "A label such as C1 counts that element's sites, in the structure's order.", "The formation energy is relative to graphite, H₂ molecules, O₂ molecules and orthorhombic S₈.", "Our list of phases has no other structure of this formula, so none was compared.", "In a crystal of molecules, the gap in r²SCAN+rVV10 was typically 35 to 45% narrower than by G₀W₀ in our tests."], "structure": {"cell": {"a": 22.998, "b": 5.913, "c": 9.489, "beta": 114.83}, "sites": [["C", "4c", 0.0082, 0, 0.2771], ["C", "4c", 0.0265, 0.5947, 0.2376], ["C", "4c", 0.0583, 0.8131, 0.3193], ["C", "4c", 0.1068, 0.3847, 0.628], ["C", "4c", 0.1139, 0.8788, 0.2777], ["C", "4c", 0.1377, 0.4745, 0.7905], ["C", "4c", 0.1377, 0.3453, 0.914], ["C", "4c", 0.1663, 0.6881, 0.822], ["C", "4c", 0.1649, 0.4251, 0.0653], ["C", "4c", 0.169, 0.7112, 0.3504], ["C", "4c", 0.1934, 0.7714, 0.973], ["C", "4c", 0.1921, 0.6403, 0.0934], ["H", "4c", -0.01, 0.541, 0.2754], ["H", "4c", 0.0088, 0.0457, 0.8457], ["H", "4c", 0.002, 0.6231, 0.1123], ["H", "4c", 0.033, 0.9412, 0.7039], ["H", "4c", 0.027, 0.1522, 0.3454], ["H", "4c", 0.0574, 0.4457, 0.5687], ["H", "4c", 0.0599, 0.4546, 0.2575], ["H", "4c", 0.0785, 0.7878, 0.4457], ["H", "4c", 0.1054, 0.2004, 0.6267], ["H", "4c", 0.0958, 0.8741, 0.1504], ["H", "4c", 0.1162, 0.1784, 0.8906], ["H", "4c", 0.1321, 0.4394, 0.5593], ["H", "4c", 0.1539, 0.5348, 0.3281], ["H", "4c", 0.1647, 0.1025, 0.4335], ["H", "4c", 0.169, 0.7894, 0.7295], ["H", "4c", 0.1654, 0.3195, 0.1595], ["H", "4c", 0.1934, 0.7394, 0.4758], ["H", "4c", 0.2165, 0.9358, -0.0023], ["O", "4c", 0.1358, 0.1034, 0.3222], ["O", "4c", 0.2194, 0.0648, 0.6241], ["S", "4c", 0.2324, 0.7456, 0.2865]], "relaxed_in": "r²SCAN+rVV10", "before_relaxation": {"source": "a measured one from the Crystallography Open Database", "space_group": "C2", "cell": {"a": 23.226, "b": 6.015, "c": 9.885, "beta": 114.92}, "sites": [["C", "4c", 0.0137, 0, 0.2499], ["C", "4c", 0.0354, 0.601, 0.2394], ["C", "4c", 0.063, 0.8231, 0.3066], ["C", "4c", 0.1032, 0.4125, 0.6506], ["C", "4c", 0.1209, 0.8824, 0.2759], ["C", "4c", 0.1364, 0.4946, 0.8095], ["C", "4c", 0.1385, 0.3611, 0.9264], ["C", "4c", 0.1653, 0.7014, 0.8424], ["C", "4c", 0.1681, 0.431, 0.0735], ["C", "4c", 0.1736, 0.7132, 0.349], ["C", "4c", 0.195, 0.7743, 0.988], ["C", "4c", 0.1957, 0.6396, 0.1028], ["H", "4c", 0.0018, 0.5598, 0.2701], ["H", "4c", 0.0036, 0.006, 0.8591], ["H", "4c", 0.0176, 0.6112, 0.1303], ["H", "4c", 0.0206, 0.9664, 0.7201], ["H", "4c", 0.0327, 0.1438, 0.2917], ["H", "4c", 0.062, 0.4866, 0.6012], ["H", "4c", 0.0689, 0.4878, 0.274], ["H", "4c", 0.0776, 0.8124, 0.4171], ["H", "4c", 0.0969, 0.2515, 0.6507], ["H", "4c", 0.1073, 0.874, 0.1657], ["H", "4c", 0.1191, 0.2186, 0.9049], ["H", "4c", 0.1293, 0.4464, 0.597], ["H", "4c", 0.1556, 0.5616, 0.3248], ["H", "4c", 0.1643, 0.1039, 0.4157], ["H", "4c", 0.1647, 0.7939, 0.764], ["H", "4c", 0.1694, 0.3378, 0.1523], ["H", "4c", 0.1914, 0.7315, 0.4587], ["H", "4c", 0.2149, 0.9161, 0.0096], ["O", "4c", 0.1435, 0.1018, 0.3227], ["O", "4c", 0.2158, 0.0626, 0.6257], ["S", "4c", 0.2367, 0.7409, 0.2893]]}}, "values": {"formation_energy_eV_per_atom": -0.194, "energy_above_hull_meV_per_atom": 137, "cohesive_energy_eV_per_atom": 4.54, "band_gap_eV": 3.59, "gap_is_direct": false, "least_direct_gap_eV": 3.6, "density_g_per_cm3": 1.28, "volume_Å3_per_atom": 8.87, "magnetic_order": "none", "covalent_groups_of_non_metals_per_formula_unit": {"C12H18O2S": 1}, "dimensions_of_bonding": 0, "is_polar": true, "nearest_neighbours_Å": {"H–O": 0.98, "C–H": 1.08, "C–C": 1.39, "O–S": 1.52}, "neighbours": {"C1, C2 and C4": "3 H at 1.09 to 1.10 Å and 1 C at 1.50 to 1.52 Å", "C3": "1 H at 1.10 Å and 3 C (2 at 1.52 and 1 at 1.54 Å)", "C5": "1 H at 1.10 Å, 1 O at 1.42 Å and 2 C at 1.53 and 1.54 Å", "C6": "3 C (2 at 1.40 and 1 at 1.50 Å)", "C7, C8, C9 and C11": "1 H at 1.08 to 1.09 Å and 2 C at 1.39 to 1.40 Å (C–C–C 119 to 122°)", "C10": "2 H at 1.09 Å (109° apart), 1 C at 1.53 Å and 1 S at 1.81 Å (C–C–S 114°)", "C12": "2 C at 1.39 Å (121° apart) and 1 S at 1.78 Å", "H1, H2, H3, H4, H5, H6, H7, H8, H9, H10, H11, H12, H13, H15, H16, H17 and H18": "1 C at 1.08 to 1.10 Å", "H14": "1 O at 0.98 Å, facing 1 O at 1.73 Å (O–H···O 172°)", "O1": "1 H at 0.98 Å and 1 C at 1.42 Å", "O2": "1 S at 1.52 Å", "S": "1 O at 1.52 Å and 2 C at 1.78 and 1.81 Å"}, "lowest_mixture_of_other_formulas": [{"formula": "CH4", "space_group": "I-43m", "share_of_atoms": 0.53, "formation_energy_eV_per_atom": -0.258, "structure_is_from": "the Materials Project"}, {"formula": "C", "share_of_atoms": 0.258}, {"formula": "H2O", "space_group": "R-3", "share_of_atoms": 0.182, "formation_energy_eV_per_atom": -1.067, "structure_is_from": "the Materials Project"}, {"formula": "S", "share_of_atoms": 0.03}], "energy_above_that_mixture_meV_per_atom": 137}, "measured": ["Measured at 173 K: a = 23.226 Å, b = 6.015 Å, c = 9.885 Å and β = 114.92° (Asensio et al., Crystal Growth & Design, 2006; COD 4508900). The relaxed volume is 6.5% smaller. In the measured cell, the relaxed fractional coordinates put the farthest atom 0.61 Å from its measured place."], "notes_on_the_results": {"notes": ["DFT reaches this structure both by itself and after a learned potential has taken the relaxation's first steps. No distortion of lower symmetry was looked for, except any that an order of spins or orbitals brings, so the crystal may be unstable against one.", "Its volume ends 6% smaller than in the measured structure from which it began. The calculation leaves out thermal and zero-point expansion.", "The strongest bonds, judged by their lengths, form separate C₁₂H₁₈O₂S groups, and the shortest contact between those is H–O at 1.73 Å. Between atoms other than H it is O–O at 2.71 Å.", "No moments survive from a start with parallel spins.", "The band gap is indirect, from the zone-boundary point k = (0, 0, 0.5) to Γ. The least direct gap lies at Γ. Here k is in the reciprocal axes of the conventional cell."]}, "run_times": {"relaxation_and_ground_state": ["The learned potential PET-MAD, first guess at the structure, which DFT may not use (66 atoms): 37 s on 4 vCPUs (Intel Xeon).", "r²SCAN+rVV10 single point, 2 runs (66 atoms, 16 k-points, spin-polarised): 18 to 23 s each on 16 vCPUs (Intel Xeon).", "r²SCAN+rVV10 relaxation, 3 runs (66 atoms): from 31 s (10 k-points, 14 steps) to 54 s (16 k-points, 15 steps) on 16 vCPUs (Intel Xeon), summing to 2.1 min.", "r²SCAN+rVV10 single point with band energies, 2 runs (66 atoms, 16 k-points): 24 s (bands at 27 k-points) and 29 s (bands at 48 k-points) on 16 vCPUs (Intel Xeon).", "Together these used 62 vCPU-minutes."]}}